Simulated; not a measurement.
{"film": "amorphous InGaZnO₄", "defect": "an oxygen vacancy", "method": "Plane-wave PAW DFT in VASP 6.6.1, with the potentials In_d, Ga_d_GW, Zn, O and H, at 450 eV, in a periodic amorphous cell of about 72 metal atoms, made self-consistent at the one k-point (¼, ¼, ¼). Each run begins with a rough one in PBEsol, which in a charged cell gives a BRMIX warning, as it starts from neutral atoms. Every run is a single point at a structure that r²SCAN relaxed in our DFT code, in a cell that a learned potential had quenched. A defect's structure is a minimum from a search about one site. It needn't be the lowest there, nor its charge the stable one. The cell has one defect for about 100 O, and a uniform background cancels any charge. Its O are matched to the perfect film's by the least movement, which also names any vacant site, and a distance from the defect is from the nearest of that site and its H. r²SCAN and LAK are meta-GGAs, and HSE06 is a screened hybrid. A quadrupole coupling, as NMR sees it, is C_Q = eQV_zz/h, where V_zz is the largest principal value in size of the electric field gradient at the nucleus, with the atoms at rest and no spin. η is that tensor's asymmetry, from 0 to 1, and near 1 the sign of C_Q means little. Q is 2.85783 for ²H, −25.58 for ¹⁷O, 772 for ¹¹⁵In, 107 for ⁷¹Ga and 122 for ⁶⁷Zn, in mb (Pyykkö, Mol. Phys. 116, 1328, 2018), the last good to 8%. The cores are frozen, so their polarisation is left out. The atoms described are any H, any hydroxyl's O, the nearest metal to any H on metal and, where electrons are trapped, the nearby metal or pair of metals whose spheres gain most s electrons in r²SCAN. Beside an H, those must also match the metals that hold the electrons in our DFT code. If that leaves no O or no metal, the most changed one is added, which is that within 4 Å whose 1s level the defect moves most, up or down. In, Ga and Zn count as bonded to O within 2.65, 2.35 and 2.5 Å, and to H within 2.45, 2.2 and 2.25, and H to O within 1.3.", "film's_making": "The film is modelled by 8 cubic, periodic and stoichiometric cells of 168 atoms, with no surface and no hydrogen of their own. A learned potential cooled each from a melt, at 10 K/ps from 1,900 to 700 K, at no pressure. r²SCAN relaxed the cells to zero pressure, though a cube keeps a shear stress of about 1 GPa, and aged them: it put a vacancy (neutral, and +2) or a proton at each O, or a hydride beside each metal atom, relaxed, undid that and relaxed again, and kept any form that was over 0.04 eV lower with no O–O or metal–metal bond. A wider search can still find lower ones. A sputtered or ALD film isn't made so, and its structure may differ.", "known_errors": "Against PySCF's r²SCAN with all electrons in 11 small molecules, the gradients at In, Ga and Zn were on average 10 to 12% too small with the usual potentials, and 2 to 4% with semicore ones, which free the next s and p shells. With either they were about 4% too small at O, and 3% too large at H. In four cells of amorphous InGaZnO₄, semicore potentials raised In's by 10%, Ga's by 9% and Zn's by 4%. No value here is corrected for that. In five defects' cells with the usual potentials, a cutoff of 600 eV or four k-points moved an element's in r²SCAN by under 1% on average. No larger cell was tried, and no second code has repeated a film.", "lab_check": "Against seven measured couplings of Zn, Ga and O in crystalline oxides and hydroxides, r²SCAN's median miss was 20%, which misses our bar of 15%, LAK's 20% and HSE06's 18%. r²SCAN's were 20 to 26% too small at three Ga, 43% at the one Zn, and up to 17% too large at three O. With semicore potentials, which we tried afterwards, its median miss was 18%. We found none at In or H, or in a film.", "series": "Quadrupole couplings: oxygen vacancies in amorphous InGaZnO₄", "cell": {"name": "cell 8, site 121", "atoms_with_no_defect": "In24 Ga24 Zn24 O96", "side_Å": 12.92, "film's_density_g/cm³": 5.84}, "charge": "+2", "metals_about_the_vacant_site_in_the_perfect_film": "GaZn2", "atoms_within_4_Å_of_the_defect_or_described_below,_by_their_numbers_in_this_cell,_xyz_in_Å": "the vacant site: 0.00 0.00 0.00; Zn 63: -1.10 -0.80 -1.68; O 139: 2.38 0.36 -0.66; Ga 27: 2.24 0.02 1.11; O 75: -2.11 0.90 -1.20; O 84: -1.53 -2.17 -0.31; Zn 70: -1.88 1.99 0.42; O 94: 1.42 1.54 1.87; O 121: 0.61 -1.43 -2.45; O 85: 1.89 -1.64 1.65; Ga 29: 2.08 -0.47 -2.31; O 95: -3.17 0.10 1.07; O 73: -1.57 1.93 2.36; Ga 25: -2.93 -1.68 0.73; Zn 66: 0.10 1.22 3.28; O 97: -0.73 1.21 -3.62; Zn 57: 1.10 -1.69 3.39; Ga 44: 3.08 2.02 -1.43; O 76: 1.73 3.26 -1.47; O 123: -1.16 3.80 0.17", "about_this_form": ["A wider search in r²SCAN has since found a lower form at this site and charge."], "nuclei": [{"nucleus": "¹⁷O of atom 75", "is": "the most changed O within 4 Å", "neighbours_(and_how_many_O_each_metal_has)": "Zn at 1.96 Å (4 O), Zn at 2.03 Å (4 O), In at 2.19 Å (6 O), In at 2.23 Å (6 O)", "from_the_defect_Å": 2.58, "in_the_perfect_film": "Zn at 1.96 Å (4 O), In at 2.10 Å (6 O), In at 2.11 Å (6 O), Zn at 2.25 Å (5 O)", "moved_from_there_Å": 0.23, "in_the_perfect_film_in_r²SCAN": {"C_Q_MHz": 1.29, "η": 0.3}, "C_Q_MHz": {"r²SCAN": 2.3, "LAK": 2.34, "HSE06": 2.21}, "η": {"r²SCAN": 0.82, "LAK": 0.7, "HSE06": 0.84}}, {"nucleus": "⁶⁷Zn of atom 70", "is": "the most changed metal within 4 Å", "neighbours": "O at 1.96, 1.97, 1.97 and 2.38 Å; nearest metal In at 3.04 Å", "from_the_defect_Å": 2.77, "in_the_perfect_film": "O at 1.92, 1.96, 1.97 and 2.10 Å; nearest metal Zn at 2.95 Å", "moved_from_there_Å": 0.93, "in_the_perfect_film_in_r²SCAN": {"C_Q_MHz": 28.0, "η": 0.52}, "C_Q_MHz": {"r²SCAN": 45.3, "LAK": 46.3, "HSE06": 45.4}, "η": {"r²SCAN": 0.31, "LAK": 0.3, "HSE06": 0.33}}], "other_atoms_within_4_Å": {"columns": "the atom (and its neighbours), its distance from the defect in Å, C_Q in MHz in the perfect film in r²SCAN, the same here in r²SCAN, LAK and HSE06, and η here in r²SCAN", "rows": ["Zn 63 (4 O, was 5 O) 2.16 -16.8 14.7 15.1 15.1 0.62", "O 139 (Ga3) 2.50 3.20 4.24 3.91 4.45 0.75", "Ga 27 (4 O) 2.50 -15.5 22.4 22.6 23.5 0.89", "O 84 (InGaZn) 2.67 5.44 5.13 4.62 5.40 0.33", "O 94 (InGaZn) 2.81 3.36 2.74 2.48 2.89 0.31", "O 121 (GaZn2, was InGaZn2) 2.90 -3.30 4.18 3.89 4.32 0.76", "O 85 (GaZn2, was InGaZn2) 3.00 -2.85 4.92 4.56 5.07 0.80", "Ga 29 (4 O) 3.15 -27.6 -28.2 -28.3 -29.6 0.47", "O 95 (InGaZn2) 3.35 3.13 4.67 4.41 4.85 0.35", "O 73 (GaZn3) 3.43 -2.62 -2.27 -2.14 -2.38 0.69", "Ga 25 (4 O) 3.46 22.6 24.8 24.8 25.8 0.21", "Zn 66 (4 O) 3.51 16.7 22.5 23.1 22.9 0.59", "O 97 (In2Ga) 3.89 -5.01 -4.73 -4.43 -4.93 0.68", "Zn 57 (4 O) 3.94 32.9 32.0 32.5 32.2 0.17", "Ga 44 (5 O) 3.95 29.0 24.4 24.7 25.1 0.45", "O 76 (In3Ga, was In2Ga) 3.98 4.86 2.44 2.28 2.56 0.13", "O 123 (InGaZn, was InGa2) 3.98 -4.28 5.10 4.84 5.28 0.57"]}, "run_times": ["r²SCAN ground state, with core levels and field gradients, in VASP, 2 runs (167 to 168 atoms): 492 to 637 s each on 16 vCPUs (AMD EPYC).", "LAK ground state, with core levels and field gradients, in VASP (167 atoms): 1,035 s on 16 vCPUs (AMD EPYC).", "HSE06 ground state, with core levels and field gradients, in VASP (167 atoms): 4,118 s on 16 vCPUs (AMD EPYC)."]}